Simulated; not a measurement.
{"formula": "Ba4Nb2TeO12", "space_group": "R3m", "property": "point defect", "of": {"defect": "Sb on Te's site"}, "method": {"name": "HSE06 supercell at one k-point, with the atoms held where r²SCAN left them after a search in PBEsol, and corrected for its size", "program": "VASP 6.6.1, with our DFT code for the band gap and the permittivities, and pydefect 0.10.1 for the correction", "known_error": "Only two deep acceptors' levels were checked, which were 0.06 and 0.13 eV deeper than measured; it binds localised holes less deeply than our study in r²SCAN, by up to 2 eV in the widest gaps."}, "notes": ["Charges from +1 to −1 were calculated, in a supercell of 57 atoms whose images lie 10.0 Å apart. There, at one mean-value k-point, away from Γ, VASP relaxed eleven defect structures with PBEsol, and then, with r²SCAN, the best at each charge that the defect held. A relaxation stops, often at its first step in the second functional, once it is predicted to gain under 4 meV more in the first or 8 meV in the second, and that gain is counted. One that runs out of steps may have up to 50 meV left. The size correction (after Kumagai and Oba) uses a static permittivity of 17 to 35 by axis.", "This Sb has no valence electron left to give once the defect's charge is −1, so at +1 the further holes are on the host's atoms. Only the nearest neighbours are listed, so longer bonds may be left out.", "In such a compound of Nb, HSE06's gap may be too wide as well as too narrow, and the levels' depths err with it.", "The remaining notes are on the crystal's structure and ground state.", "In a wide-gap oxide of Ti, V, Nb, Ta, Mo or W, the gap in r²SCAN is typically 0 to 15% below the measured edge of absorption, by our tests."], "caution": "Some of these results are doubtful; see the notes after them.", "structure": {"cell": {"a": 5.793, "c": 28.393}, "sites": [["Ba", "3a", 0, 0, 0], ["Ba", "3a", 0, 0, 0.1478], ["Ba", "3a", 0, 0, 0.4228], ["Ba", "3a", 0, 0, 0.576], ["Nb", "3a", 0, 0, 0.2854], ["Nb", "3a", 0, 0, 0.8642], ["Te", "3a", 0, 0, 0.7063], ["O", "9b", 0.161, 0.839, 0.7402], ["O", "9b", 0.1695, 0.8305, 0.5023], ["O", "9b", 0.1711, 0.8289, 0.9172], ["O", "9b", 0.1721, 0.8279, 0.3299]], "relaxed_in": "r²SCAN", "starting_structure": "a guess, made by putting other elements into another crystal's structure, and relaxing or resizing it with learned potentials"}, "values": {"host_band_gap_eV": 4.43, "stable_charges": [1, -1], "further_charges_may_be_stable": true, "transition_levels": [{"charges": "+1/-1", "above_valence_band_eV": 0.88, "below_conduction_band_eV": 3.55}]}, "ground_state": {"method": "r²SCAN", "program": "our DFT code", "energy_above_hull_meV_per_atom": 1, "magnetic_order": "none"}, "notes_on_the_results": {"notes": ["VASP then ran HSE06 on four of the defect's structures and on the perfect cell, with the atoms held. Those are the states that were stable in r²SCAN or might become so, and the hybrid hasn't tested any other charge. The valence-band top is the perfect cell's highest level, moved by r²SCAN's step from its k-point to the true top, and the gap of 4.4 eV is HSE06's by our DFT code. These values leave out spin–orbit coupling, which narrows the ground state's gap by 0.02 eV.", "As the Fermi level rises through the gap, the defect's charge goes from +1 to −1. (+1/−1) lies 0.88 eV above the valence-band top and 3.55 eV below the conduction-band bottom. It takes more than one electron at once, but there the charge 0 lies 0.05 eV higher, so near that a negative U isn't shown.", "Counting from the valence-band top, the study from r²SCAN's energies, in the same gap, has (+1/0) unsettled at 0.35 eV; (0/−1) at 1.16 eV. That study's energy at a charge of 0 isn't plain r²SCAN's, whose self-interaction tends to spread a carrier. The trapped hole's energy is taken from its orbital, as calculated in the same structure without that carrier.", "At a charge of −1, it has 6 O at 1.92 to 2.11 Å, where Te had 6 O at 1.88 to 2.03 Å. At a charge of +1, it has 6 O at 1.89 to 2.03 Å, where Te had 6 O at 1.88 to 2.03 Å, and 2 O atoms have moved 0.7 Å off their sites, and two O have formed a bond of 1.54 Å.", "With self-interaction taken out, the study in r²SCAN traps a hole 1.16 eV from the valence-band top, at a charge of 0. Methods can differ by half an eV or more on such a carrier, even on one structure."]}, "run_times": {"this_property": ["Our DFT code, r²SCAN single point (19 atoms, 32 k-points): 12 s on 4 vCPUs (AMD EPYC).", "Our DFT code, HSE06 single point with band energies (19 atoms, 25 k-points, bands at 3 k-points): 44 s on 16 vCPUs (AMD EPYC).", "Our DFT code, r²SCAN single point with band energies (19 atoms, 64 k-points, bands at 4 k-points): 14 s on 4 vCPUs (AMD EPYC).", "Our DFT code, r²SCAN DFPT Γ-point phonons, permittivity and Born charges with their ground state (19 atoms, 32 k-points, further k-points of its own for the field's response): 43 s on 16 vCPUs (AMD EPYC).", "pydefect, finite-size charge corrections, 17 runs: 2 to 3 s each on 4 vCPUs, summing to 36 s.", "Its runs, timed or not, include those on the perfect crystal, and the semilocal search for the defect's structures."]}}